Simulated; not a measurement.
{"formula": "InCrSe2", "space_group": "R3m", "property": "Bader charges", "method": {"name": "r²SCAN, with Bader's analysis of the density", "program": "our DFT code", "known_error": "In our tests on over 100 crystals, our DFT code's and VASP's mean charges of an element differed by 0.01 e in the median, and by about 0.3 e at most, in perchlorates, where our DFT code's match a calculation with all the electrons."}, "notes": ["A Bader charge is not an oxidation state: in a salt it's usually smaller, and in an alloy it also counts how the atoms share the space.", "Our own script averages the atoms' charges, and gives any maximum of the density on a bond between two like atoms of a non-metal or metalloid to those atoms.", "Electrons between the atoms, as in an electride, count as an atom's unless the density has a maximum there.", "The remaining notes are on the crystal's structure and ground state.", "Without a U, r²SCAN can turn an insulating sulfide or selenide with moments into a metal, as r²SCAN did GaV₄S₈ in our tests, though most such metals had no gap in HSE06 either.", "r²SCAN can give a metal moments that are too large, or that the real one lacks, and can choose the wrong order."], "values": {"mean_charges_e": {"In": 0.62, "Cr": 1.25, "Se": -0.94}, "mean_basin_volumes_Å3": {"In": 26.2, "Cr": 10.9, "Se": 27.1}}, "structure": {"cell": {"a": 3.75, "c": 22.505}, "sites": [["In", "3a", 0, 0, 0], ["Cr", "3a", 0, 0, 0.1659], ["Se", "3a", 0, 0, 0.5596], ["Se", "3a", 0, 0, 0.7707]], "relaxed_in": "r²SCAN", "starting_structure": "a calculated one from the Alexandria database"}, "ground_state": {"method": "r²SCAN", "program": "our DFT code", "energy_above_hull_meV_per_atom": 65, "magnetic_order": "ferromagnetic"}, "run_times": {"this_property": ["Our DFT code, r²SCAN single point with Bader charges (4 atoms, 3,136 k-points, spin-polarised): 30 s on 16 vCPUs (AMD EPYC)."]}}